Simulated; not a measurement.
{"formula": "Bi2OF4", "space_group": "C2/c", "property": "effective masses", "method": {"name": "r²SCAN without spin–orbit coupling or phonons, as the bare bands' conductivity masses, averaged over each edge's carriers at 300 K", "program": "The DFT code and BoltzTraP2 26.3.1"}, "notes": ["The layers lie in the bc plane.", "By the lengths of its bonds it only just counts as layered, so the mass within its layers needn't be that of separate sheets.", "A carrier's mass is the harmonic mean over directions.", "The distance to the next band is the least at one k-point, among the states within 0.1 eV of the edge.", "Spin–orbit coupling on its heavy atoms can change the masses markedly.", "Coordinates of k are in the reciprocal axes of the conventional cell.", "The remaining notes are on the crystal's structure and ground state.", "With spin–orbit coupling a gap in r²SCAN is usually too narrow, so it needn't be nearer the real one than the gap without."], "caution": "Some of these results are doubtful; see the notes after them.", "values": {"electron_mass_mₑ": 1.2, "electron_masses_by_direction_mₑ": {"at 14° from the normal to the ab plane": 0.62, "at 14° from a": 1.4, "along b": 4.8}, "electron_mass_within_layers_mₑ": 1.4, "electron_density_of_states_mass_mₑ": 2.4, "effective_density_of_conduction_states_at_300_K_per_cm3": 9.4e+19, "conduction_bottom_at": "near k = (1, 0.2, 0)", "distance_to_the_next_conduction_band_eV": 0.27, "hole_mass_mₑ": 3.4, "hole_masses_by_direction_mₑ": {"along b": 1.5, "at 3° from c": 5.5, "at 3° from the normal to the bc plane": 23}, "hole_mass_within_layers_mₑ": 2.4, "hole_density_of_states_mass_mₑ": 6.2, "effective_density_of_valence_states_at_300_K_per_cm3": 3.8e+20, "valence_top_at": "zone-boundary point k = (0.5, 0.5, 0)", "distance_to_the_next_valence_band_eV": 0.27}, "structure": {"cell": {"a": 13.236, "b": 5.98, "c": 5.488, "beta": 115.07}, "sites": [["Bi", "8f", 0.1086, 0.2186, 0.1437], ["O", "4e", 0, 0.9817, 0.25], ["F", "8f", 0.0765, 0.3597, 0.5109], ["F", "8f", 0.2246, -0.013, 1.0075]], "relaxed_in": "r²SCAN", "starting_structure": "a calculated one from the Materials Project"}, "ground_state": {"method": "r²SCAN", "program": "dft", "energy_above_hull_meV_per_atom": 0, "magnetic_order": "none"}, "notes_on_the_results": {"notes": ["The remaining notes are on the crystal's structure and ground state.", "The crystal's relaxation moved far from the starting structure.", "Without spin–orbit coupling, a wide gap in r²SCAN of an oxide of Bi is typically within about 10% of the measured edge of absorption."], "on_the_method": {"known_error": "We have no test on bands as narrow as its holes', whose masses depend strongly on the functional, and whose real carriers often hop as small polarons."}}, "run_times": {"this_property": ["r²SCAN single point with band energies, 5 runs (14 atoms, 48 k-points): from 6 s (bands at 78 k-points) to 17 s (bands at 320 k-points) on 16 vCPUs (AMD EPYC), summing to 66 s.", "r²SCAN single point with band energies (14 atoms, 48 k-points, bands at 1 k-point): 14 s on 4 vCPUs (AMD EPYC).", "BoltzTraP2, band interpolation and Boltzmann transport (14 atoms, 5 bands, 579 irreducible k-points): 6 s on 4 vCPUs (AMD EPYC).", "Together these used 19 vCPU-minutes."]}}